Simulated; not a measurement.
{"formula": "Sc3Zr4Al", "space_group": "Immm", "property": "Bader charges", "method": {"name": "r²SCAN, with Bader's analysis of the density", "program": "our DFT code", "known_error": "In our tests on over 100 crystals, our DFT code's and VASP's mean charges of an element differed by 0.01 e in the median, and by about 0.3 e at most, in perchlorates, where our DFT code's match a calculation with all the electrons."}, "notes": ["Sites are numbered by element in the order of the structure's list, and are given only where an element's atoms differ by 0.05 e or more.", "A Bader charge is not an oxidation state: in a salt it's usually smaller, and in an alloy it also counts how the atoms share the space.", "Our own script averages the atoms' charges, and gives any maximum of the density on a bond between two like atoms of a non-metal or metalloid to those atoms.", "Electrons between the atoms, as in an electride, count as an atom's unless the density has a maximum there."], "values": {"mean_charges_e": {"Sc": 1.14, "Zr": -0.43, "Al": -1.72}, "charges_of_unlike_sites_e": {"Sc1": 1.25, "Sc2": 1.09, "Zr1": -0.45, "Zr2": -0.4}, "mean_basin_volumes_Å3": {"Sc": 14.7, "Zr": 27.3, "Al": 29.6}}, "structure": {"cell": {"a": 3.388, "b": 5.007, "c": 21.564}, "sites": [["Sc", "2a", 0, 0, 0], ["Sc", "4j", 0.5, 0, 0.138], ["Zr", "4i", 0, 0, 0.2668], ["Zr", "4j", 0.5, 0, 0.394], ["Al", "2c", 0.5, 0.5, 0]], "relaxed_in": "r²SCAN", "starting_structure": "a calculated one from the Alexandria database"}, "ground_state": {"method": "r²SCAN", "program": "our DFT code", "energy_above_hull_meV_per_atom": 67, "magnetic_order": "none"}, "run_times": {"this_property": ["Our DFT code, r²SCAN single point with Bader charges (8 atoms, 512 k-points): 37 s on 4 vCPUs (AMD EPYC)."]}}